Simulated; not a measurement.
{"formula": "C14H22I2N2O4PtS2", "space_group": "P-1", "property": "Bader charges", "method": {"name": "r²SCAN+rVV10, with Bader's analysis of the density", "program": "our DFT code", "known_error": "In our tests on over 100 crystals, our DFT code's and VASP's mean charges of an element differed by 0.01 e in the median, and by about 0.3 e at most, in perchlorates, where our DFT code's match a calculation with all the electrons."}, "notes": ["Sites are numbered by element in the order of the structure's list, and are given only where an element's atoms differ by 0.05 e or more.", "A Bader charge is not an oxidation state: in a salt it's usually smaller, and in an alloy it also counts how the atoms share the space.", "Our own script averages the atoms' charges, and gives any maximum of the density on a bond between two like atoms of a non-metal or metalloid to those atoms.", "The values leave out spin–orbit coupling.", "The remaining notes are on the crystal's structure and ground state.", "In a crystal of molecules, the gap in r²SCAN+rVV10 was typically 35 to 45% narrower than by G₀W₀ in our tests.", "With spin–orbit coupling a gap in r²SCAN+rVV10 is usually too narrow, so it needn't be nearer the real one than the gap without."], "structure": {"cell": {"a": 5.989, "b": 7.677, "c": 11.885, "alpha": 78.34, "beta": 83.44, "gamma": 83.32}, "sites": [["N", "2i", 0.1929, 0.7956, 0.0872], ["H", "2i", 0.0713, 0.2611, 0.787], ["H", "2i", 0.1058, 0.7924, 0.4226], ["H", "2i", 0.1703, 0.7016, 0.5664], ["H", "2i", 0.2076, 0.933, 0.506], ["H", "2i", 0.2202, 0.3854, 0.3972], ["H", "2i", 0.2905, 0.422, 0.9249], ["H", "2i", 0.2896, 0.0841, 0.7114], ["H", "2i", 0.432, 0.9018, 0.2523], ["H", "2i", 0.4725, 0.8304, 0.9677], ["H", "2i", 0.4515, 0.5982, 0.7394], ["H", "2i", 0.4753, 0.0419, 0.3504], ["Pt", "1a", 0, 0, 0], ["C", "2i", 0.1034, 0.702, 0.1862], ["C", "2i", 0.2154, 0.7981, 0.4888], ["C", "2i", 0.2258, 0.5608, 0.253], ["C", "2i", 0.408, 0.7523, 0.0486], ["C", "2i", 0.449, 0.5136, 0.2129], ["C", "2i", 0.4619, 0.3886, 0.8902], ["C", "2i", 0.4678, 0.0821, 0.6801], ["O", "2i", 0.1187, 0.4813, 0.3511], ["O", "2i", 0.3567, 0.2288, 0.4719], ["S", "2i", 0.5006, 0.7351, 0.4384], ["I", "2i", 0.0242, 0.1912, 0.157]], "relaxed_in": "r²SCAN+rVV10", "starting_structure": "a measured one from the Crystallography Open Database"}, "values": {"mean_charges_e": {"N": -1.28, "H": 0.14, "Pt": 0.38, "C": 0.17, "O": -1.29, "S": 1.24, "I": -0.33}, "charges_of_unlike_sites_e": {"H1": 0.09, "H2": 0.08, "H3": 0.1, "H4": 0.1, "H5": 0.66, "H6": 0.1, "H7": 0.07, "H8": 0.08, "H9": 0.1, "H10": 0.09, "H11": 0.12, "C1": 0.53, "C2": -0.21, "C3": 0.63, "C4": 0.48, "C5": -0.02, "C6": -0.01, "C7": -0.22, "O1": -1.24, "O2": -1.34}, "mean_basin_volumes_Å3": {"N": 11.3, "H": 6.0, "Pt": 24.5, "C": 10.5, "O": 17.4, "S": 16.9, "I": 49.4}}, "ground_state": {"method": "r²SCAN+rVV10", "program": "our DFT code", "energy_above_hull_meV_per_atom": 223, "magnetic_order": "none"}, "notes_on_the_results": {"notes": ["The remaining notes are on the crystal's structure and ground state.", "Its volume ends 6% smaller than in the measured structure from which it began. The calculation leaves out thermal and zero-point expansion."]}, "run_times": {"this_property": ["Our DFT code, r²SCAN+rVV10 single point with Bader charges (47 atoms, 84 k-points): 20 s on 16 vCPUs (AMD EPYC)."]}}